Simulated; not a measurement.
{"property": "cleavage", "host": "PtAl2", "host_structure": "fluorite-type", "plane": "(1 0 0)", "series": ["The cleavage of fluorite-type PtAl2", "The cleavage of fluorite-type crystals on (1 0 0)"], "definition": "The work of separation is the energy to part the crystal at a cut, per unit area, and so is the sum of the two new faces' energies. The rigid one moves the two sides apart with no atom relaxed, and the traction is its slope with the opening. The cut is the one with the lowest relaxed work that was found in the plane's own cell, and the lowest work also counts any wider cell that was searched. Griffith's toughness is the stress intensity at which a sharp mode-I crack on this plane releases the lowest work, by anisotropic elasticity in plane strain. It is given as a range over the directions of the crack's front. It leaves out lattice trapping and plastic flow, so a ductile metal's real toughness is far higher. The z axis is the plane's normal, so a slab's upper face is (1 0 0).", "method": "r²SCAN in VASP 6.6.1 (a patched build), on 18 atoms that are 17.7 Å thick, in a cell of 4.17 × 4.17 Å, with about 12.5 Å of vacuum once they're apart. The learned potential PET-MAD ranked 2 cuts of the plane's own cell, and searched the lowest for other forms, in 92 relaxations from shakes and bursts of heat. It searched 2 doubled cells likewise, for reconstructions and stepped cuts, in 736 more. r²SCAN then relaxed the starts that are listed, and every value and structure here is DFT's. No atom was added or removed, and a reconstruction of a longer period would be missed. Proposed forms in which a layer peels off were left out, since in a metastable crystal they begin another phase. So were clean faces on which the search's heat or hard shakes had put an atom on another element's site, or sunk one metal below another, which takes diffusion. The slab's middle, with 6 of its atoms, was held as in the crystal. The rest was relaxed on 49 k-points, and the energy is on 128 k-points, with Methfessel–Paxton smearing of 0.2 eV and, where its faces differ, a dipole correction. A relaxation had that only if the slab has a gap and its two vacuum levels differ by over 1 eV. The closed cell has the same points in the plane, and its cut was opened by lengthening its third vector, with fewer points along that as it opens, which can move the curve's tail by up to 3% of the work. All values are from plane waves to 600 eV and the PAW datasets Pt_sv_GW and Al. Stresses were corrected for the basis's Pulay stress. Moments, parallel on each face, were tried on any d elements among the atoms that lose bonds. A magnetic state is given if it's over 4 meV lower, so where moments are just setting in, a traction can be too high by a few per cent of the peak. PBEsol, RPBE and r²SCAN+rVV10 repeated the key energies, and the traction at r²SCAN's peak, as single points on its structures, strained to their own lattices, but for r²SCAN+rVV10, which is on r²SCAN's. The other functionals had the starting moments of r²SCAN's magnetic states, and tried no others. Bader's charges are from critic2. Neighbours are listed out to 3.12 Å, or to 1.22 times the nearest one's distance if that is more, and gaps are those on the k-mesh. There is no spin–orbit coupling, zero-point motion or temperature.", "known_errors": "The main method missed its check against published measurements, most of them taken from abstracts or at second hand: Griffith's toughness was off by 64% (1.3 MPa√m) at the median of 12 measured planes of metallic crystals, and too low in 9, as plastic flow adds to the real one, and the order was right in 60% of the pairs whose measurements differ by over 30%. The plane of lowest toughness was one that is seen to cleave most readily in 36 of 47 crystals. In a sample of planes, a finer k-mesh or a thicker slab moved the work by under 1%, but by 3% where a face reconstructs deeply. Single points in a second code, our DFT code, on the same structures gave most works within 2%, and all within about 4%. With dispersion a slab still attracts its images: twice the vacuum raised such functionals' works by up to 0.013 J/m², which is 3% of a layered crystal's. A harder search of the wider cells was then added wherever a wider form competes, except in metallic elements, but such a plane may have a still lower one. The traction is that of the cut of the lowest rigid work, and on the learned potential another cut's peak is over 10% lower in 4% of planes.", "rigid_work_of_separation_J_per_m2": {"r2SCAN": 3.93, "PBEsol": 3.99, "RPBE": 3.18, "r2SCAN+rVV10": 4.32}, "relaxed_work_of_separation_J_per_m2": {"r2SCAN": 3.73, "PBEsol": 3.82, "RPBE": 3.04, "r2SCAN+rVV10": 4.12}, "relaxed_work_of_separation_in_a_wider_cell_J_per_m2": {"r2SCAN": 3.48, "PBEsol": 3.43, "RPBE": 2.8, "r2SCAN+rVV10": 3.85}, "agreement_on_the_lowest_work": "The methods span 1.05 J/m², or 31% of their mean size.", "peak_traction_GPa": {"r2SCAN": 23.0, "PBEsol": 22.9, "RPBE": 19.4, "r2SCAN+rVV10": 23.8}, "agreement_on_the_traction": "The methods span 4.4 GPa, or 20% of their mean size.", "opening_at_the_peak_r2SCAN_ang": 0.7, "Griffith_toughness_r2SCAN_MPa_sqrt_m": [0.68, 0.69], "stiffness_along_the_normal_r2SCAN_GPa": 191, "cut": {"bonds_broken_in_the_cell": "4 Pt–Al of 2.55 Å, 2 Al–Al of 2.95 Å", "outermost_atoms": "1 Pt on the upper face and 2 Al on the lower", "gap_between_its_atomic_planes_ang": 1.47, "bonds_broken_per_nm2": 34.5, "rigid_work_per_broken_bond_r2SCAN_eV": 0.71}, "perfect_crystal_r2SCAN": {"space_group": "Fm-3m (225)", "conventional_cell_to_which_the_indices_refer": {"a_ang": 5.899}, "atoms": [{"element": "Al", "neighbours_ang": "4 Pt at 2.554, 6 Al at 2.949", "bader_charge_e": 1.93}, {"element": "Pt", "neighbours_ang": "8 Al at 2.554", "bader_charge_e": -3.86}]}, "rigid_opening_r2SCAN": {"columns": ["opening_ang", "energy_J_per_m2", "traction_GPa"], "rows": ["0 | 0.0 | 0.05", "0.15 | 0.083 | 10.3", "0.3 | 0.292 | 17.0", "0.45 | 0.579 | 20.9", "0.6 | 0.908 | 22.7", "0.7 | 1.137 | 23.0", "0.8 | 1.366 | 22.7", "1.05 | 1.911 | 20.6", "1.4 | 2.549 | 15.9", "1.9 | 3.175 | 9.57", "2.6 | 3.631 | 4.13", "3.6 | 3.861 | 1.07", "apart | 3.93 | –"]}, "starts_on_the_coarser_mesh_r2SCAN": [{"start": "the rigid cut", "work_J_per_m2": 3.73, "ended": "as the one given"}, {"start": "the rigid cut", "cut": {"bonds_broken_in_the_cell": "4 Pt–Al of 2.55 Å, 6 Al–Al of 2.95 Å", "outermost_atoms": "1 Al on both faces", "shape": "it shares one atomic plane's atoms between the sides"}, "work_J_per_m2": 4.2}, {"start": "the potential's lowest", "cut": {"bonds_broken_in_the_cell": "4 Pt–Al of 2.55 Å, 6 Al–Al of 2.95 Å", "outermost_atoms": "1 Al on both faces", "shape": "it shares one atomic plane's atoms between the sides"}, "work_J_per_m2": 3.78}, {"start": "a shake of the best", "work_J_per_m2": 3.73}, {"start": "the potential's lowest", "cells": 2, "cut": "another, which is stepped", "work_J_per_m2": 3.48, "ended": "as the one given"}, {"start": "the potential's lowest", "cells": 2, "work_J_per_m2": 3.54}], "relaxed_slab_r2SCAN": {"work_function_eV": {"upper_face": 4.34, "lower_face": 3.94}, "outermost_atoms_of_the_upper_face": [{"element": "Pt", "depth_ang": 0.0, "moved_outwards_ang": -0.18, "moved_sideways_ang": 0.0, "neighbours_ang": "4 Al at 2.462", "bader_charge_e": -2.04}, {"element": "Al", "depth_ang": 1.31, "moved_outwards_ang": -0.01, "moved_sideways_ang": 0.0, "neighbours_ang": "2 Pt at 2.462, 2 Pt at 2.540, 1 Al at 2.937, 4 Al at 2.949", "bader_charge_e": 1.98}], "outermost_atoms_of_the_lower_face": [{"element": "Al", "depth_ang": 0.0, "moved_outwards_ang": -0.08, "moved_sideways_ang": 0.0, "neighbours_ang": "2 Pt at 2.451, 1 Al at 2.858, 4 Al at 2.949", "bader_charge_e": 1.28}, {"element": "Pt", "depth_ang": 1.29, "moved_outwards_ang": 0.11, "moved_sideways_ang": 0.0, "neighbours_ang": "4 Al at 2.451, 4 Al at 2.611", "bader_charge_e": -4.42}], "structure": {"cell_ang": [[4.171, 0.0, 0.0], [0.0, 4.171, 0.0], [0.0, 0.0, 28.7]], "atoms_ang": ["Al -2.086 0.000 6.328", "Al -8.342 -2.086 6.328", "Pt 2.086 2.086 7.615", "Al 0.000 2.086 9.186", "Al -6.257 0.000 9.186", "Pt 4.171 4.171 10.671", "Al 2.086 4.171 12.149", "Al -4.171 2.086 12.149", "Pt 6.257 6.257 13.624", "Al 4.171 6.257 15.098", "Al -2.086 4.171 15.098", "Pt 8.342 8.342 16.573", "Al 6.257 8.342 18.050", "Al 0.000 6.257 18.050", "Pt 10.428 10.428 19.537", "Al 8.342 10.428 20.986", "Al 2.086 8.342 20.986", "Pt 12.514 12.514 22.295"]}}, "slab_in_the_wider_cell_r2SCAN": {"cell": "4.17 × 8.34 Å", "sort": "a stepped cut, which shares the atoms otherwise between the sides", "work_function_eV": {"upper_face": 4.53, "lower_face": 4.11}, "outermost_atoms_of_the_upper_face": [{"element": "Al", "depth_ang": 0.0, "neighbours_ang": "4 Pt at 2.757, 1 Al at 2.770, 1 Al at 2.784, 2 Al at 2.934, 1 Pt at 3.333", "bader_charge_e": 1.29}, {"element": "Pt", "depth_ang": 0.42, "neighbours_ang": "1 Al at 2.398, 2 Al at 2.511, 1 Al at 2.675, 2 Al at 2.752", "bader_charge_e": -2.58}, {"element": "Pt", "depth_ang": 0.43, "neighbours_ang": "1 Al at 2.400, 2 Al at 2.511, 1 Al at 2.674, 2 Al at 2.761", "bader_charge_e": -2.56}, {"element": "Al", "depth_ang": 1.56, "neighbours_ang": "2 Pt at 2.652, 2 Pt at 2.674, 4 Al at 2.917, 1 Al at 3.124", "bader_charge_e": 1.8}, {"element": "Al", "depth_ang": 1.77, "neighbours_ang": "1 Pt at 2.484, 2 Pt at 2.511, 1 Pt at 2.656, 1 Al at 2.770, 2 Al at 2.917, 1 Al at 2.979, 2 Al at 3.001", "bader_charge_e": 1.94}], "outermost_atoms_of_the_lower_face": [{"element": "Al", "depth_ang": 0.0, "neighbours_ang": "2 Pt at 2.526, 1 Al at 2.689, 1 Al at 2.754, 1 Al at 2.908", "bader_charge_e": 1.1}, {"element": "Al", "depth_ang": 0.02, "neighbours_ang": "2 Pt at 2.527, 1 Al at 2.689, 1 Al at 2.751, 1 Al at 2.913", "bader_charge_e": 1.11}, {"element": "Al", "depth_ang": 0.7, "neighbours_ang": "4 Pt at 2.789, 2 Al at 2.843, 4 Al at 2.912", "bader_charge_e": 1.36}, {"element": "Pt", "depth_ang": 1.02, "neighbours_ang": "1 Al at 2.500, 2 Al at 2.526, 3 Al at 2.660, 2 Al at 2.788", "bader_charge_e": -3.56}, {"element": "Pt", "depth_ang": 1.03, "neighbours_ang": "1 Al at 2.504, 2 Al at 2.527, 3 Al at 2.657, 2 Al at 2.790", "bader_charge_e": -3.56}], "structure": {"cell_ang": [[4.171, 0.0, 0.0], [0.0, 8.342, 0.0], [0.0, 0.0, 30.2]], "atoms_ang": ["Al -0.002 0.022 7.337", "Al -4.173 -2.800 6.632", "Al -4.173 2.853 6.655", "Al -6.259 4.196 8.902", "Pt -2.087 1.846 7.664", "Pt -2.087 6.540 7.650", "Al -4.173 2.080 9.294", "Al -6.259 0.012 9.370", "Al -4.173 6.288 9.283", "Al -8.344 6.223 12.160", "Pt -4.173 4.185 10.560", "Pt -4.173 8.353 10.743", "Al -6.259 4.175 12.057", "Al -8.344 2.141 12.155", "Al -6.259 8.346 12.212", "Al -10.430 8.342 15.098", "Pt -6.259 6.257 13.624", "Pt -6.259 10.428 13.624", "Al -8.344 6.257 15.098", "Al -10.430 4.171 15.098", "Al -8.344 10.428 15.098", "Al -12.515 10.421 18.121", "Pt -8.344 8.342 16.573", "Pt -8.344 12.514 16.573", "Al -10.430 8.357 18.067", "Al -12.515 6.258 17.979", "Al -10.430 12.478 18.065", "Al -14.601 12.445 21.044", "Pt -10.430 10.417 19.608", "Pt -10.430 14.589 19.476", "Al -12.515 10.415 21.245", "Al -14.601 8.385 21.039", "Al -12.515 14.582 20.746", "Al -18.772 14.579 22.809", "Pt -12.515 12.833 22.387", "Pt -12.515 16.337 22.382"]}}, "run_times": ["r²SCAN relaxation of the crystal, in VASP (3 atoms): 270 s on 16 vCPUs (AMD EPYC).", "a search of cuts and their faces on the learned potential PET-MAD (18 atoms): 177 s on 16 vCPUs (Intel Xeon).", "r²SCAN relaxation of a slab, in VASP, 3 runs (18 atoms): 395 to 703 s each on 16 vCPUs (AMD EPYC).", "r²SCAN trial of moments, in VASP, 2 runs (18 atoms): 673 to 1,676 s each on 16 vCPUs (AMD EPYC, Intel Xeon).", "r²SCAN relaxation of a slab, from a shake, in VASP (18 atoms): 728 s on 16 vCPUs (AMD EPYC).", "r²SCAN single point of a slab, in VASP, 4 runs (18 atoms): 242 to 1,903 s each on 16 vCPUs (AMD EPYC, Intel Xeon).", "r²SCAN single point of the closed cell, in VASP (18 atoms): 242 s on 16 vCPUs (Intel Xeon).", "r²SCAN single point of a partly opened cut, in VASP, 11 runs (18 atoms): 298 to 565 s each on 16 vCPUs (AMD EPYC, Intel Xeon).", "PBEsol relaxation of the crystal, in VASP (3 atoms): 20 s on 16 vCPUs (Intel Xeon).", "PBEsol single point of the closed cell, in VASP (18 atoms): 105 s on 16 vCPUs (Intel Xeon).", "PBEsol single point of a slab, in VASP, 2 runs (18 atoms): 289 to 380 s each on 16 vCPUs (AMD EPYC).", "PBEsol single point of a partly opened cut, in VASP (18 atoms): 201 s on 16 vCPUs (AMD EPYC).", "RPBE relaxation of the crystal, in VASP (3 atoms): 33 s on 16 vCPUs (AMD EPYC).", "RPBE single point of the closed cell, in VASP (18 atoms): 122 s on 16 vCPUs (AMD EPYC).", "RPBE single point of a slab, in VASP, 2 runs (18 atoms): 345 to 354 s each on 16 vCPUs (AMD EPYC).", "RPBE single point of a partly opened cut, in VASP (18 atoms): 208 s on 16 vCPUs (AMD EPYC).", "r²SCAN+rVV10 single point of the closed cell, in VASP (18 atoms): 251 s on 16 vCPUs (AMD EPYC).", "r²SCAN+rVV10 single point of a slab, in VASP, 2 runs (18 atoms): 335 to 515 s each on 16 vCPUs (AMD EPYC, Intel Xeon).", "r²SCAN+rVV10 single point of a partly opened cut, in VASP (18 atoms): 261 s on 16 vCPUs (AMD EPYC).", "a search of faces in a wider cell on the learned potential PET-MAD, 5 runs (36 atoms): 351 to 985 s each on 16 vCPUs (AMD EPYC, Intel Xeon).", "r²SCAN relaxation of a slab, in VASP, 4 runs (36 atoms): 495 to 1,594 s each on 32 vCPUs (AMD EPYC, Intel Xeon).", "r²SCAN trial of moments, in VASP (36 atoms): 1,589 s on 32 vCPUs (AMD EPYC).", "r²SCAN single point of a slab, in VASP, 2 runs (36 atoms): 1,012 to 1,626 s each on 32 vCPUs (AMD EPYC).", "PBEsol single point of a slab, in VASP, 2 runs (36 atoms): 1,107 to 1,343 s each on 32 vCPUs (AMD EPYC, Intel Xeon).", "RPBE single point of a slab, in VASP, 2 runs (36 atoms): 966 to 1,074 s each on 32 vCPUs (Intel Xeon).", "r²SCAN+rVV10 single point of a slab, in VASP, 2 runs (36 atoms): 1,240 to 2,137 s each on 32 vCPUs (AMD EPYC, Intel Xeon).", "r²SCAN phonons and stiffness of the unstrained crystal, in VASP (24 atoms): 1,418 s on 32 vCPUs (AMD EPYC)."]}